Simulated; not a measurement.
{"formula": "NiPd3Te8", "space_group": "C2/m", "property": "relaxed structure and formation energy", "method": {"name": "r²SCAN+rVV10", "program": "dft", "known_error": "On layered crystals in our tests, it missed measured formation enthalpies by 0.08 eV per atom and volumes by 1.9% on average. Its competing phases and elements may have used any of our builds. Put on one zero, their energies agreed within 0.13 meV per atom in nine of ten, but about one magnetic run in fifty ended in another state."}, "notes": ["A learned potential took the relaxation's first steps, and DFT finished it. No distortion of lower symmetry was looked for, except any that an order of spins or orbitals brings, so the crystal may be unstable against one.", "The values with spin–orbit coupling rest on a further run, with no atom moved. All the others leave it out.", "The hull is built from a list of measured and predicted phases of these elements, in the same method. Most of those were relaxed by a learned potential and then loosely by DFT, which in a few left the potential's cell as it was.", "In our tests the cohesive energies of 22 transition metals missed by 0.4 eV per atom on average, and a compound carries its elements' errors in proportion.", "The states at the Fermi level are averaged over about 0.1 eV.", "A label such as Pd1 counts that element's sites, in the structure's order.", "Our list of phases has no other structure of this formula, so none was compared."], "values": {"formation_energy_eV_per_atom": -0.319, "energy_above_hull_meV_per_atom": 4, "cohesive_energy_eV_per_atom": 3.51, "band_gap_eV": 0.0, "states_at_fermi_level_per_eV_per_atom": 0.48, "unenhanced_sommerfeld_coefficient_mJ_per_K2_per_mol_of_atoms": 1.13, "density_g_per_cm3": 8.06, "volume_Å3_per_atom": 24.01, "magnetic_order": "none", "formation_energy_with_spin_orbit_eV_per_atom": -0.314, "band_gap_with_spin_orbit_eV": 0.0, "states_at_fermi_level_with_spin_orbit_per_eV_per_atom": 0.48, "dimensions_of_bonding": 2, "is_polar": false, "nearest_neighbours_Å": {"Ni–Te": 2.6, "Pd–Te": 2.7}, "neighbours": {"Ni": "6 Te at 2.60 Å [NiTe₆ octahedron, angles 84 to 96°]", "Pd1": "6 Te (2 at 2.70 and 4 at 2.71 Å) [PdTe₆ octahedron, angles 80 to 100°]", "Pd2": "6 Te (2 at 2.70 and 4 at 2.71 Å) [PdTe₆ octahedron, angles 80 to 100°]", "Te1": "1 Ni at 2.60 Å and 2 Pd at 2.71 Å", "Te2": "3 Pd at 2.70 Å", "Te3": "1 Ni at 2.60 Å and 2 Pd at 2.71 Å"}, "lowest_mixture_of_other_formulas": [{"formula": "PdTe2", "space_group": "P-3m1", "share_of_atoms": 0.75, "formation_energy_eV_per_atom": -0.349, "structure_is_from": "the Materials Project"}, {"formula": "NiTe2", "space_group": "P-3m1", "share_of_atoms": 0.25, "formation_energy_eV_per_atom": -0.245, "structure_is_from": "the Materials Project"}], "energy_above_that_mixture_meV_per_atom": 4}, "structure": {"cell": {"a": 10.354, "b": 8.017, "c": 8.659, "beta": 126.72}, "sites": [["Ni", "2a", 0, 0, 0], ["Pd", "2b", 0, 0.5, 0], ["Pd", "4f", 0.25, 0.25, 0.5], ["Te", "4i", 0.0316, 0, 0.321], ["Te", "4i", 0.4675, 0, 0.6668], ["Te", "8j", 0.2096, 0.2412, 0.1603]], "relaxed_in": "r²SCAN+rVV10", "before_relaxation": {"source": "a calculated one from the Alexandria database", "space_group": "C2/m", "cell": {"a": 10.488, "b": 8.091, "c": 8.769, "beta": 126.72}, "sites": [["Ni", "2a", 0, 0, 0], ["Pd", "2b", 0, 0.5, 0], ["Pd", "4f", 0.25, 0.25, 0.5], ["Te", "4i", 0.0321, 0, 0.319], ["Te", "4i", 0.4665, 0, 0.6676], ["Te", "8j", 0.2085, 0.2409, 0.1607]]}}, "notes_on_the_results": {"notes": ["Through its 6 Te, Ni shares edges with 6 Pd. Through its 6 Te, each Pd shares edges with 2 Ni and 4 Pd.", "The strongest bonds, judged by their lengths, form layers, and the shortest contact between those is Te–Te at 3.34 Å.", "The formation energy is relative to ferromagnetic fcc Ni, fcc Pd (ferromagnetic in r²SCAN+rVV10, unlike the real metal; the moments lower that metal by about 10 meV per Pd atom) and trigonal Te.", "The relaxed crystal is itself among the listed phases, one from Alexandria.", "No lower state came from starting with parallel or opposed spins."]}, "run_times": {"relaxation_and_ground_state": ["The learned potential PET-OMat, first guess at the structure, which DFT may not use (12 atoms): 13 s on 4 vCPUs (AMD EPYC).", "r²SCAN+rVV10 single point (12 atoms, 36 k-points, spin-polarised): 26 s on 4 vCPUs (AMD EPYC).", "r²SCAN+rVV10 single point, 7 runs (light settings): from 8 s (12 atoms, 128 k-points) to 31 s (24 atoms, 64 k-points, spin-polarised) on 16 vCPUs (AMD EPYC), summing to 2.2 min.", "r²SCAN+rVV10 relaxation, 2 runs (12 atoms): 23 s (144 k-points, 7 steps) and 37 s (288 k-points, 5 steps) on 16 vCPUs (AMD EPYC).", "r²SCAN+rVV10 single point with band energies (12 atoms, 160 k-points, bands at 221 k-points): 32 s on 16 vCPUs (AMD EPYC).", "r²SCAN+rVV10 single point with density of states (12 atoms, 75 k-points, 600-point k-mesh for the density of states): 20 s on 16 vCPUs (AMD EPYC).", "r²SCAN+rVV10+SOC single point with density of states (12 atoms, 75 k-points, 600-point k-mesh for the density of states): 39 s on 16 vCPUs (AMD EPYC).", "Together these used 78 vCPU-minutes."]}}